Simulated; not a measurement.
{"formula": "Ti2Pt3Cu4", "space_group": "C2/m", "property": "plasma frequency and Fermi velocity", "method": {"name": "r²SCAN", "program": "The DFT code and BoltzTraP2 26.3.1", "known_error": "In our tests on 28 metals, its plasma frequencies missed the measured ones by 13% in the median and were mostly too high, most of all in the magnets Fe and FeSn, at 1.7 and 2.6 times the measured."}, "notes": ["BoltzTraP2 interpolated the bands from 1320 irreducible k-points. The sums over the Fermi surface are at 300 K, without spin–orbit coupling. The plasma frequency is Drude's, unscreened. All electrons are taken to have one mean free path λ, which isn't calculated. Correlations that make electrons heavier are left out."], "values": {"plasma_frequency_eV": 3.68, "rms_fermi_velocity_1e5_m_per_s": 4.19, "resistivity_times_mean_free_path_1e-16_ohm_m2": 18.0, "lowest_plasma_frequency_eV": 3.05, "highest_plasma_frequency_eV": 4.25, "resistivity_times_mean_free_path_along_best_axis_1e-16_ohm_m2": 13.3, "resistivity_times_mean_free_path_along_worst_axis_1e-16_ohm_m2": 28.5}, "structure": {"cell": {"a": 8.668, "b": 3.742, "c": 8.148, "beta": 111.4}, "sites": [["Ti", "4i", 0.3327, 0, 0.772], ["Pt", "2a", 0, 0, 0], ["Pt", "4i", 0.3292, 0, 0.4311], ["Cu", "4i", 0.0064, 0, 0.6736], ["Cu", "4i", 0.3327, 0, 0.1049]], "relaxed_in": "r²SCAN", "starting_structure": "a calculated one from the Alexandria database"}, "ground_state": {"method": "r²SCAN", "program": "dft", "energy_above_hull_meV_per_atom": 56, "magnetic_order": "none"}, "notes_on_the_results": {"notes": ["The plasma frequency is 4.25 eV along b, 3.65 at 3° from the normal to the bc plane and 3.05 at 3° from c, with a root mean square of 3.68. On their own k-mesh, these sums have 0.40 states per eV and atom at the Fermi level.", "The resistivity times λ is 13.3 × 10⁻¹⁶ Ω m² along b, 17.6 at 5° from the normal to the bc plane and 28.5 at 5° from c, with a harmonic mean of 18.0."]}, "run_times": {"this_property": ["r²SCAN single point with band energies, 6 runs (9 atoms, 450 k-points): from 11 s (bands at 184 k-points) to 18 s (bands at 660 k-points) on 16 vCPUs (AMD EPYC), summing to 91 s.", "BoltzTraP2, band interpolation and Boltzmann transport, 3 runs (9 atoms, 5 bands): from 3 s (184 irreducible k-points) to 9 s (1,320 irreducible k-points) on 4 vCPUs (AMD EPYC), summing to 19 s.", "Together these used 26 vCPU-minutes."]}}